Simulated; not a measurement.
{"formula": "ScAmSe3", "space_group": "Cmcm", "property": "plasma frequency and Fermi velocity", "method": {"name": "r²SCAN", "program": "The DFT code and BoltzTraP2 26.3.1", "known_error": "In our tests on 28 metals, its plasma frequencies missed the measured ones by 13% in the median and were mostly too high, most of all in the magnets Fe and FeSn, at 1.7 and 2.6 times the measured."}, "notes": ["BoltzTraP2 interpolated the bands from 1020 irreducible k-points. The sums over the Fermi surface are at 300 K, without spin–orbit coupling. The plasma frequency is Drude's, unscreened. All electrons are taken to have one mean free path λ, which isn't calculated. Correlations that make electrons heavier are left out.", "In reality an actinide's 5f bands are much changed by spin–orbit coupling and by correlation, which are left out, so these figures are only a rough guide wherever those bands reach the Fermi level.", "These are the figures of the magnetic order that is given, and can change much with that order.", "The remaining notes are on the crystal's structure and ground state.", "Nearly all the compounds of Am from which the hull is built are copies of like elements' compounds, so a missing competing phase is likelier than usual.", "A partly filled 5f shell has several states in r²SCAN, and a calculation can end in one that is up to 0.1 eV per atom above the lowest, with another gap and another ranking of the magnetic orders. In our tests against measurement, r²SCAN bound trivalent americium too weakly, by about 0.8 eV for each Am atom, and tetravalent by 0.4. So it can make americium divalent where it really isn't.", "The ground state's moments on americium are the spins alone, without the orbital moments that spin–orbit coupling brings. In trivalent americium, the usual kind, the orbital moment cancels the spin, so americium may really have no moment.", "r²SCAN puts the filled 5f levels of americium too high and the empty ones too low, which can close a gap, and then makes its magnetic order unreliable.", "r²SCAN can give a metal moments that are too large, or that the real one lacks, and can choose the wrong order."], "caution": "The crystal's structure or ground state is in some doubt; see the notes after the results.", "structure": {"cell": {"a": 3.952, "b": 12.778, "c": 9.688}, "sites": [["Sc", "4a", 0, 0, 0], ["Am", "4c", 0, 0.2526, 0.25], ["Se", "4c", 0, 0.9196, 0.25], ["Se", "8f", 0, 0.3602, 0.5594]], "relaxed_in": "r²SCAN", "starting_structure": "a guess, made by putting other elements into another crystal's structure, with its cell estimated from like compounds, by learned potentials and a fit to DFT's volumes"}, "values": {"plasma_frequency_eV": 1.26, "rms_fermi_velocity_1e5_m_per_s": 1.69, "resistivity_times_mean_free_path_1e-16_ohm_m2": 56.4, "lowest_plasma_frequency_eV": 1.09, "highest_plasma_frequency_eV": 1.41, "resistivity_times_mean_free_path_along_best_axis_1e-16_ohm_m2": 41.6, "resistivity_times_mean_free_path_along_worst_axis_1e-16_ohm_m2": 78.6, "spin_polarisation_of_current_percent": 85}, "ground_state": {"method": "r²SCAN", "program": "dft", "energy_above_hull_meV_per_atom": 38, "magnetic_order": "ferromagnetic"}, "notes_on_the_results": {"notes": ["The plasma frequency is 1.41 eV along c, 1.25 along a and 1.09 along b, with a root mean square of 1.26.", "The resistivity times λ is 41.6 × 10⁻¹⁶ Ω m² along c, 60.9 along a and 78.6 along b, with a harmonic mean of 56.4.", "The mean plasma frequency is 1.21 eV for the majority spin and 0.34 eV for the minority spin, which add in squares. In these sums the two spins have 0.51 and 0.01 states per eV and atom, with root-mean-square velocities of 1.65 and 2.74 × 10⁵ m/s. With one relaxation time, the current's spin polarisation is 85%, in favour of the majority spin.", "The remaining notes are on the crystal's structure and ground state.", "Spin–orbit coupling takes the ground state's density of states at the Fermi level from 0.56 to 1.03 per eV per atom. So large a change may come from a sharp peak, and is then unreliable."]}, "run_times": {"this_property": ["r²SCAN single point with band energies, 8 runs (10 atoms, 480 k-points, spin-polarised): from 35 s (bands at 66 k-points) to 4.2 min (bands at 510 k-points) on 16 vCPUs, summing to 14 min.", "BoltzTraP2, band interpolation and Boltzmann transport, 4 runs (10 atoms, 13 bands): from 3 s (66 irreducible k-points) to 7 s (1,020 irreducible k-points) on 4 vCPUs, summing to 19 s.", "Together these used 3.8 vCPU-hours."]}}